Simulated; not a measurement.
{"formula": "NaBa3Nd3Si6O20", "space_group": "Ama2", "property": "refractive index and optical absorption", "method": {"name": "r²SCAN by independent particles, moved to HSE06's gap, without excitons, local fields, phonons or spin–orbit coupling", "program": "our DFT code", "known_error": "We have no test with 4f electrons held in the core, and in our tests on 54 other crystals with direct gaps over 1.2 eV, it missed the refractive index measured below the gap by 3% on average."}, "notes": ["The 4f electrons of Nd are held in the core, so every transition from or to them is missing, and the real crystal can absorb light below these onsets.", "The onsets share the error of HSE06's gap. In our tests on 19 crystals other than halides to which it gave over 6 eV, HSE06 missed the measured gap, mostly an edge of absorption, by 0.65 eV on average, and was usually too narrow.", "The remaining notes are on the crystal's structure and ground state.", "Nd is calculated as trivalent, with its 4f electrons held in the core, so their moment and levels are left out. Its PAW file is pslibrary's, regenerated with an added f projector that was set by agreement with VASP.", "The gap in r²SCAN is usually too narrow, but the 4f levels that are left out, above all Pr's and Tb's, can really lie inside a wide gap, and make the real one narrower still."], "structure": {"cell": {"a": 14.87, "b": 24.252, "c": 5.594}, "sites": [["Na", "4b", 0.25, 0.1119, -0.0028], ["Ba", "4b", 0.25, 0.4162, 0.0746], ["Ba", "8c", 0.1135, 0.2564, 0.0749], ["Nd", "4a", 0, 0, 0.6525], ["Nd", "8c", 0.0317, 0.3887, 0.6454], ["Si", "4b", 0.25, 0.1885, 0.5482], ["Si", "4b", 0.25, 0.3176, 0.6085], ["Si", "8c", 0.0577, 0.1527, 0.6077], ["Si", "8c", 0.1417, 0.4991, 0.5851], ["O", "4b", 0.25, 0.0156, 0.0885], ["O", "4b", 0.25, 0.1895, 0.2647], ["O", "4b", 0.25, 0.2497, 0.6779], ["O", "4b", 0.25, 0.3224, 0.322], ["O", "8c", 0.0044, 0.1751, 0.8404], ["O", "8c", 0.0305, 0.091, 0.5269], ["O", "8c", 0.0334, 0.1904, 0.3771], ["O", "8c", 0.0851, 0.0523, -0.0013], ["O", "8c", 0.1112, 0.4733, 0.8398], ["O", "8c", 0.1214, 0.4511, 0.386], ["O", "8c", 0.163, 0.3421, 0.7488], ["O", "8c", 0.1657, 0.1564, 0.6758]], "relaxed_in": "r²SCAN", "starting_structure": "a calculated one from the Materials Project"}, "values": {"refractive_index_at_long_wavelengths": 1.68, "electronic_permittivity": 2.82, "refractive_index_at_589_nm": 1.7, "refractive_index_at_589_nm_by_polarisation": {"along a": 1.69, "along b": 1.7, "along c": 1.7}, "birefringence_at_long_wavelengths": 0.012, "birefringence_at_589_nm": 0.013, "abbe_number": 60, "onset_of_direct_absorption_at_1_per_μm_eV": 6.82, "onset_above_band_gap_eV": 0.52, "onset_of_direct_absorption_at_10_per_μm_eV": 7.52, "direct_absorption_at_589_nm_per_μm": 0, "efficiency_of_an_ideal_solar_cell_0.5_μm_thick_by_direct_absorption_percent": 0.0}, "ground_state": {"method": "r²SCAN", "program": "our DFT code", "energy_above_hull_meV_per_atom": 1, "magnetic_order_without_4f_moments": "none"}, "notes_on_the_results": {"notes": ["Every transition is moved up by 1.06 eV, which makes the least direct gap 6.40 eV, as in HSE06. The band gap in HSE06 is 6.30 eV, and without phonons nothing is absorbed between the two.", "The transition across r²SCAN's least direct gap, at Γ, is forbidden or nearly so: its Kane energy 2|p|²/m is under 0.01 eV. The first transition at that point whose mean Kane energy is 1 eV or more lies 0.96 eV higher.", "Direct absorption that is under 1 per μm, but can still matter in a thick piece, begins at the least direct gap of 6.40 eV.", "Some polarisation reaches 1 per μm at 6.77 eV, and at 6.99 eV all of them do, a spread of 0.21 eV. By axis, it is first reached at 6.99 eV along a, 6.77 eV along b and 6.79 eV along c.", "Up to 13 eV, the mean ε₂, smoothed by 0.1 eV, has a peak of 3.7 at 9.8 eV."]}, "run_times": {"this_property": ["Our DFT code, HSE06 single point with band energies (66 atoms, 6 k-points, bands at 5 k-points): 9.4 min on 32 vCPUs (AMD EPYC).", "Our DFT code, r²SCAN single point with independent-particle optics (66 atoms, 20 k-points, 484 bands, k·p interpolation between the k-points): 2.4 min on 16 vCPUs (AMD EPYC).", "Our DFT code, r²SCAN single point with independent-particle optics (66 atoms, 20 k-points, 1 k-point for the optics, 189 empty bands): 90 s on 16 vCPUs (AMD EPYC).", "Together these used 6.0 vCPU-hours."]}}